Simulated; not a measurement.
{"formula": "ZnBe3Se4", "space_group": "P-43m", "property": "vacancy", "of": {"defect": "Be vacancy", "charge": 0}, "method": {"name": "r²SCAN supercell, relaxed in a fixed cell", "program": "dft", "known_error": "In 25 pure metals the vacancy's energy was 0.3 eV from the measured one on average and up to 1.1 eV off, and five vacancies other than O's in compounds with a gap were 0.2 to 1.1 eV too low; no alloy or metallic compound was checked, and of magnetic compounds only two oxides, whose O vacancies were 0.3 and 0.9 eV too high."}, "notes": ["It is in a supercell of 64 atoms that repeats every 10.6 Å.", "In the compound the chemical potential of Be is at most its element's, and wherever it is lower, the vacancy costs less by as much.", "Only the neutral defect was calculated, though in a crystal with a gap a charged one may cost less.", "The remaining notes are on the crystal's structure and ground state.", "The gap in r²SCAN is typically 20 to 30% too narrow, by our tests."], "caution": "Some of these results are doubtful; see the notes after them.", "structure": {"cell": {"a": 5.293}, "sites": [["Zn", "1a", 0, 0, 0], ["Be", "3c", 0, 0.5, 0.5], ["Se", "4e", 0.2618, 0.2618, 0.2618]], "relaxed_in": "r²SCAN", "starting_structure": "a calculated one, made by putting other elements into a structure from the Materials Project or the Crystallography Open Database and relaxing it with the learned potential PET-OMat"}, "values": {"formation_energy_with_its_atom_put_in_its_element_eV": 3.81, "the_same_with_no_atom_moved_eV": 3.94, "element_as": "hcp Be (space group P6_3/mmc)", "change_of_net_moment_muB": null}, "ground_state": {"method": "r²SCAN", "program": "dft", "energy_above_hull_meV_per_atom": 25, "magnetic_order": "none"}, "notes_on_the_results": {"notes": ["The energy with no atom moved is rough, since it adds the gain by relaxing as found on the relaxation's coarser k-points.", "Relaxing moves the nearest atoms: 4 Se by 0.03 Å outwards.", "It has a moment of 1.55 μB. This cell's electrons don't divide between the spins in whole numbers, as a lone defect's would, so its moment is unsure. The crystal's gap in r²SCAN is 3.17 eV, and the vacancy leaves 2.0 empty states about 0.2 eV above the valence band.", "The final run's finer k-points raised the vacancy's energy by 0.13 eV, which is included. A learned potential (PET-OMat) gave DFT its first guess, and found no other low minimum by pushing the atoms around this vacancy. Two further starting structures for DFT had a new bond between two of the vacancy's anions. Those gave no clearly lower form. Also relaxed: the same site from a starting structure with bonded anions, 0.64 eV higher (its largest move is Se's 0.67 Å and its shortest new contact is Se–Se at 2.45 Å). A hybrid might put the form with bonded anions lowest, since a functional without exact exchange favours holes that are spread out. HSE with 34.5% exact exchange and spin–orbit coupling puts the Te–Te pair of CdTe's Cd vacancy 0.52 eV under the tetrahedral form (Kavanagh et al., arXiv:2103.00984)."]}, "run_times": {"this_property": ["The learned potential PET-OMat, relaxations of a supercell with a vacancy (63 atoms, 1 defect position): 25 s on 16 vCPUs (AMD EPYC).", "r²SCAN relaxation in a fixed cell, 6 runs (4 k-points): from 12 s (64 atoms, 4 steps) to 46 s (63 atoms, spin-polarised, 4 steps) on 16 vCPUs, summing to 2.5 min.", "r²SCAN single point, 5 runs: from 6 s (8 atoms, 32 k-points) to 54 s (63 atoms, 4 k-points, spin-polarised) on 4 vCPUs (Intel Xeon), summing to 2.9 min.", "r²SCAN single point, 5 runs (63 atoms, spin-polarised): from 18 s (4 k-points) to 58 s (3×3×3 k-mesh) on 16 vCPUs, summing to 2.5 min.", "Together these used 98 vCPU-minutes.", "Its runs, timed or not, include those on the perfect crystal, but not any shared ones behind its element's energy."]}}